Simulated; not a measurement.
{"material": "amorphous Ti₀.₉Ta₀.₁O₂.₀₅ on 4H-SiC", "family": "amorphous insulators on GaN and silicon carbide", "design": {"channel": "4H-SiC", "host": "Ti", "guest": "Ta", "share": 0.1, "nitrogen": 0}, "what": "one cell of amorphous Ti₀.₉Ta₀.₁O₂.₀₅", "formula": "Ta4Ti31O72", "method": "Quenched from the melt with the learned potential PET-MAD, which also gave the vibrations, and relaxed with its cell in r²SCAN (our DFT code). The gap with vibrations is from one snapshot, so its difference from the gap at rest is noisy. A gap is at Γ. It passes over one filled level for every 20 anions, and up to as many empty ones that are spread over fewer than ten atoms. The number of empty levels that are passed over is 2 in r²SCAN, 2 in HSE06, and in dielectric-dependent PBE0 2 at rest and 0 in the snapshot. So those four gaps may not all end on the same level. With no empty level passed over in each, and the same filled ones, the gaps would be 3.48, 4.68, 5.25 and 4.86 eV. Our DFT code is version 0.2.0, and VASP is version 6.6.1, in our patched build r10. PET-MAD gives forces in two ways, as the gradient of its energy and by a quicker direct prediction, which needn't agree with it. This cell was quenched with the gradient, and the glasses in the method's own check against measurements with the direct forces. The optical permittivity is from r²SCAN in VASP.", "check_against_measurements": {"summary": "Barriers for holes were compared with 18 photoemission values from three groups, mostly of simple oxides on GaN. A change of insulator within one group's values was 0.63 eV off, against 1.03 eV for predicting no change, but among the metal oxides alone it was hardly better than predicting no change. Barriers for electrons failed the same check (1.6 eV off, no better than no change), and oxynitrides, the interface's own dipole and the other properties are unchecked.", "properties": {"barrier for holes": {"bar": "missed, with an error in a change of 0.63 eV, where 0.5 was allowed and predicting no change gives 1.03", "least_change_taken_as_resolved": "0.65 eV"}}, "failed": {"barrier for electrons": "an error in a change of 1.63 eV, against a bar of 0.50 and 1.60 for predicting no change"}}, "known_limit": "Against 12 measured cases on GaN and SiC, ten of this method's conduction edges were within about 0.8 eV, as often high as low. MgO's was about 3 eV too low, and that of an oxide of Al and Ti 1.5 eV too high. So a change in the barrier for electrons between insulators was no better than predicting none.", "caveats": ["By our own rule, a cell is partly crystallised if its cations' strongest Bragg peak is over half a perfect crystal's. Glassy ones have 0.15 to 0.4 of it, and some lie between.", "The hybrid's gaps of these glasses can miss those of real films by about 2 eV either way. Silica's is 9.9 eV against a measured 8.9 (Afanas'ev and Stesmans, 2000), and MgO's barriers on GaN are 2.3 eV for holes and 0.1 for electrons, against a measured 1.2 and 2.8 (Supardan and colleagues, 2019)."], "quench_ps": 13.8, "partly_crystallised": false, "density_g_cm3": 3.531, "optical_permittivity_zz": 4.351, "gap_ev": {"r2scan": 3.576, "hse06": 4.779, "dielectric_dependent_pbe0": 5.352, "dielectric_dependent_pbe0_with_vibrations": 4.855}, "cations": {"Ta": {"anions_around": 5.5, "median_bond_angstrom": 1.972}, "Ti": {"anions_around": 5.097, "median_bond_angstrom": 1.895}}, "largest_force_left_ev_angstrom": 0.045, "structure_from_learned_potential": {"lattice_angstrom": [[11.72, 0.0, 0.0], [0.0, 11.72, 0.0], [0.0, 0.0, 11.72]], "sites_fractional": [["Ti", 0.8319, 0.5106, 0.0582], ["Ti", 0.2739, 0.0849, 0.1681], ["Ta", 0.1099, 0.8674, 0.0232], ["O", 0.1205, 0.5858, 0.2851], ["O", 0.7503, 0.8463, 0.0752], ["Ti", 0.1026, 0.2513, 0.3317], ["O", 0.6551, 0.0204, 0.9777], ["Ti", 0.9969, 0.6838, 0.2467], ["O", 0.9886, 0.1905, 0.0086], ["O", 0.9506, 0.4911, 0.9746], ["O", 0.703, 0.2868, 0.7709], ["O", 0.9606, 0.5757, 0.775], ["O", 0.4489, 0.0994, 0.4477], ["O", 0.4274, 0.0936, 0.0711], ["O", 0.5368, 0.2685, 0.9455], ["O", 0.5548, 0.4154, 0.1389], ["O", 0.8923, 0.5909, 0.1854], ["O", 0.2432, 0.9277, 0.686], ["O", 0.9512, 0.9395, 0.985], ["Ti", 0.6188, 0.6121, 0.3582], ["O", 0.4034, 0.6219, 0.6972], ["Ti", 0.6805, 0.8932, 0.6684], ["O", 0.5091, 0.8483, 0.0823], ["O", 0.2583, 0.2157, 0.0641], ["O", 0.1417, 0.5495, 0.0469], ["Ti", 0.8409, 0.7446, 0.4792], ["Ti", 0.5603, 0.3338, 0.8009], ["Ti", 0.6509, 0.5727, 0.8858], ["O", 0.4018, 0.6671, 0.1248], ["Ta", 0.5, 0.9573, 0.3805], ["Ti", 0.7804, 0.1559, 0.7343], ["O", 0.6417, 0.1842, 0.1318], ["O", 0.0626, 0.2239, 0.4769], ["O", 0.455, 0.5682, 0.3308], ["O", 0.637, 0.2346, 0.5232], ["O", 0.6204, 0.6322, 0.1952], ["Ti", 0.9467, 0.2702, 0.1359], ["O", 0.3438, 0.6201, 0.9138], ["O", 0.1889, 0.3886, 0.3641], ["Ti", 0.7797, 0.9361, 0.9452], ["Ti", 0.0685, 0.5843, 0.9003], ["O", 0.9624, 0.7508, 0.3796], ["O", 0.2757, 0.8273, 0.0529], ["O", 0.8439, 0.0796, 0.8589], ["Ti", 0.1711, 0.5253, 0.4293], ["Ti", 0.9974, 0.0745, 0.9101], ["O", 0.2841, 0.7493, 0.3112], ["Ti", 0.6771, 0.3864, 0.5304], ["O", 0.1599, 0.9988, 0.1247], ["O", 0.3946, 0.848, 0.5065], ["Ti", 0.6404, 0.7415, 0.0824], ["O", 0.7251, 0.7223, 0.3835], ["O", 0.0698, 0.3554, 0.1807], ["O", 0.1435, 0.9873, 0.904], ["O", 0.6061, 0.9675, 0.5036], ["Ti", 0.3704, 0.2142, 0.9657], ["Ti", 0.387, 0.7077, 0.429], ["O", 0.6755, 0.476, 0.3999], ["O", 0.4533, 0.0182, 0.6692], ["O", 0.5937, 0.9999, 0.2597], ["O", 0.0428, 0.7939, 0.1498], ["O", 0.6727, 0.0568, 0.6854], ["O", 0.3639, 0.9696, 0.256], ["Ti", 0.0423, 0.2176, 0.6306], ["O", 0.7404, 0.8685, 0.8155], ["Ti", 0.3256, 0.2735, 0.7171], ["Ti", 0.5741, 0.0474, 0.1073], ["O", 0.3231, 0.4477, 0.1665], ["O", 0.3207, 0.1328, 0.8424], ["O", 0.4808, 0.2423, 0.6944], ["O", 0.816, 0.4052, 0.5962], ["O", 0.1784, 0.5275, 0.8108], ["Ti", 0.2065, 0.0488, 0.7651], ["O", 0.5774, 0.4562, 0.6215], ["Ti", 0.1733, 0.4762, 0.171], ["Ta", 0.9412, 0.4988, 0.6388], ["O", 0.0519, 0.1076, 0.7624], ["Ti", 0.452, 0.5323, 0.1829], ["O", 0.0891, 0.7403, 0.9238], ["Ti", 0.5479, 0.6175, 0.6514], ["O", 0.8093, 0.3547, 0.1238], ["O", 0.965, 0.1909, 0.2614], ["O", 0.3097, 0.4113, 0.6611], ["O", 0.7997, 0.8543, 0.5828], ["Ti", 0.4008, 0.8818, 0.6712], ["O", 0.4922, 0.7973, 0.3171], ["O", 0.8889, 0.1711, 0.6324], ["Ti", 0.3322, 0.5109, 0.7928], ["O", 0.5583, 0.6904, 0.9473], ["O", 0.8594, 0.6214, 0.5629], ["O", 0.5383, 0.6553, 0.499], ["O", 0.344, 0.3483, 0.8615], ["O", 0.2158, 0.1593, 0.2909], ["O", 0.0572, 0.5223, 0.5283], ["O", 0.5201, 0.4841, 0.8354], ["Ta", 0.4017, 0.7566, 0.9618], ["O", 0.6815, 0.6183, 0.7465], ["O", 0.0246, 0.3573, 0.6831], ["Ti", 0.6457, 0.3244, 0.0645], ["O", 0.7523, 0.6378, 0.9987], ["O", 0.3957, 0.8454, 0.8334], ["O", 0.2113, 0.1806, 0.6562], ["Ti", 0.5475, 0.1136, 0.5683], ["O", 0.5562, 0.7989, 0.6721], ["O", 0.7075, 0.4345, 0.9535], ["Ti", 0.3701, 0.8135, 0.2063], ["O", 0.2852, 0.6078, 0.4888]]}, "structure_after_r2scan": {"lattice_angstrom": [[11.778, 0.093, -0.188], [0.093, 11.366, 0.149], [-0.188, 0.149, 11.809]], "sites_fractional": [["Ti", 0.8348, 0.5219, 0.0729], ["Ti", 0.2809, 0.0954, 0.1639], ["Ta", 0.1046, 0.874, 0.0308], ["O", 0.1208, 0.5965, 0.2605], ["O", 0.7258, 0.8908, 0.0771], ["Ti", 0.0988, 0.2455, 0.3234], ["O", 0.6351, 0.0303, 0.9358], ["Ti", 0.9978, 0.692, 0.2564], ["O", 0.984, 0.1989, 0.9911], ["O", 0.9516, 0.5087, 0.9918], ["O", 0.6857, 0.2875, 0.7782], ["O", 0.9673, 0.5656, 0.7834], ["O", 0.468, 0.1154, 0.4302], ["O", 0.4383, 0.0876, 0.0586], ["O", 0.5295, 0.2882, 0.942], ["O", 0.5632, 0.4114, 0.1465], ["O", 0.8852, 0.601, 0.2003], ["O", 0.2334, 0.9088, 0.6995], ["O", 0.9431, 0.9438, 0.9778], ["Ti", 0.6226, 0.6186, 0.3701], ["O", 0.3884, 0.6295, 0.6941], ["Ti", 0.6783, 0.8826, 0.668], ["O", 0.5088, 0.8583, 0.084], ["O", 0.2757, 0.2287, 0.057], ["O", 0.16, 0.523, 0.0377], ["Ti", 0.8484, 0.7498, 0.485], ["Ti", 0.5453, 0.3463, 0.7834], ["Ti", 0.6588, 0.5883, 0.889], ["O", 0.4082, 0.6712, 0.1356], ["Ta", 0.5158, 0.9685, 0.3609], ["Ti", 0.7608, 0.1661, 0.7037], ["O", 0.6599, 0.1725, 0.1057], ["O", 0.0577, 0.2225, 0.4688], ["O", 0.4673, 0.5651, 0.3366], ["O", 0.6587, 0.2242, 0.5542], ["O", 0.6302, 0.6446, 0.2056], ["Ti", 0.9478, 0.2666, 0.1257], ["O", 0.3481, 0.6235, 0.9282], ["O", 0.1767, 0.3891, 0.3561], ["Ti", 0.7703, 0.9506, 0.9279], ["Ti", 0.079, 0.5807, 0.9113], ["O", 0.9668, 0.759, 0.3898], ["O", 0.2736, 0.8301, 0.0584], ["O", 0.8329, 0.0862, 0.8383], ["Ti", 0.2001, 0.4629, 0.4899], ["Ti", 0.985, 0.0783, 0.8961], ["O", 0.2809, 0.753, 0.3145], ["Ti", 0.681, 0.3855, 0.5462], ["O", 0.1659, 0.0079, 0.1257], ["O", 0.3677, 0.8217, 0.5261], ["Ti", 0.6472, 0.7497, 0.0884], ["O", 0.7242, 0.7344, 0.3964], ["O", 0.0664, 0.3525, 0.1784], ["O", 0.137, 0.9945, 0.9107], ["O", 0.5984, 0.9556, 0.5048], ["Ti", 0.384, 0.2072, 0.9599], ["Ti", 0.3841, 0.6987, 0.4356], ["O", 0.6827, 0.4771, 0.4157], ["O", 0.4318, 0.0173, 0.6491], ["O", 0.6132, 0.0029, 0.2519], ["O", 0.0326, 0.8102, 0.156], ["O", 0.6604, 0.0446, 0.6881], ["O", 0.3748, 0.9782, 0.2534], ["Ti", 0.0338, 0.201, 0.6206], ["O", 0.7406, 0.8561, 0.8168], ["Ti", 0.3213, 0.2577, 0.6972], ["Ti", 0.5929, 0.0285, 0.0826], ["O", 0.329, 0.444, 0.1883], ["O", 0.3169, 0.1356, 0.8352], ["O", 0.4748, 0.2364, 0.6763], ["O", 0.8137, 0.4015, 0.6208], ["O", 0.1847, 0.5334, 0.8065], ["Ti", 0.1998, 0.0384, 0.7687], ["O", 0.5703, 0.4465, 0.633], ["Ti", 0.1762, 0.4737, 0.183], ["Ta", 0.9496, 0.4942, 0.6478], ["O", 0.0424, 0.0869, 0.7487], ["Ti", 0.4561, 0.5257, 0.1918], ["O", 0.0918, 0.7395, 0.9379], ["Ti", 0.5423, 0.618, 0.665], ["O", 0.8128, 0.3568, 0.1249], ["O", 0.9704, 0.1751, 0.2468], ["O", 0.2783, 0.3755, 0.5998], ["O", 0.8033, 0.8555, 0.5912], ["Ti", 0.3883, 0.8717, 0.6727], ["O", 0.4897, 0.8002, 0.3306], ["O", 0.8804, 0.1607, 0.6178], ["Ti", 0.3363, 0.5315, 0.8071], ["O", 0.5591, 0.6952, 0.9589], ["O", 0.8659, 0.6165, 0.5642], ["O", 0.5392, 0.65, 0.5105], ["O", 0.3586, 0.3583, 0.8185], ["O", 0.2235, 0.165, 0.2858], ["O", 0.068, 0.5159, 0.5445], ["O", 0.5239, 0.508, 0.8281], ["Ta", 0.4042, 0.7692, 0.9731], ["O", 0.6861, 0.624, 0.745], ["O", 0.0236, 0.3382, 0.6857], ["Ti", 0.6482, 0.326, 0.059], ["O", 0.7574, 0.6606, 0.0058], ["O", 0.3983, 0.8545, 0.8417], ["O", 0.2037, 0.1591, 0.6495], ["Ti", 0.5393, 0.1055, 0.5682], ["O", 0.5472, 0.795, 0.6811], ["O", 0.7095, 0.4499, 0.961], ["Ti", 0.3653, 0.8128, 0.213], ["O", 0.2876, 0.5876, 0.4791]]}, "run_times": ["r²SCAN and HSE06 on the channel's crystal in our DFT code (8 atoms): 8 s on 16 vCPUs (Intel Xeon).", "melt and quench of the insulator on the channel with PET-MAD, 10 runs (287 atoms): 739 to 6,506 s each on 16 vCPUs (AMD EPYC, Intel Xeon).", "r²SCAN relaxation of the stack in our DFT code, 10 runs (383 atoms): 251 to 611 s each on 16 vCPUs (Intel Xeon).", "melt, quench and vibrations of the glass with PET-MAD, on its energy's gradient, 6 runs (107 atoms): 3,656 to 4,447 s each on 4 vCPUs (AMD EPYC).", "r²SCAN relaxation of the glass in our DFT code, 6 runs (107 atoms): 217 to 1,549 s each on 16 vCPUs (AMD EPYC, Intel Xeon).", "levels of the glass in our DFT code, once with HSE06 and twice with dielectric-dependent PBE0, 6 runs (107 atoms): 373 to 1,463 s each on 16 vCPUs (AMD EPYC, Intel Xeon)."]}